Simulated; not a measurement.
{"formula": "Cs2CuScCl6", "space_group": "Fm-3m", "property": "effective masses", "method": {"name": "r²SCAN+rVV10 without spin–orbit coupling or phonons, as the bare bands' conductivity masses, averaged over each edge's carriers at 300 K", "program": "The DFT code and BoltzTraP2 26.3.1"}, "notes": ["The distance to the next band is the least at one k-point, among the states within 0.1 eV of the edge.", "Spin–orbit coupling splits a degenerate valence top, and in our tests on nine cubic crystals made the holes' density-of-states mass 1.8 times lighter.", "The remaining notes are on the crystal's structure and ground state.", "r²SCAN binds monovalent Cu in halides too weakly against divalent Cu and the metal, by 0.3 to 0.5 eV for each Cu atom in our tests against measurement. So it makes the real CuCl, CuBr and CuI unstable, and halides with less Cu too stable.", "r²SCAN+rVV10 puts Cu's and Ag's filled d levels too high, so such a compound's gap is typically 1 to 2 eV too narrow, and can close."], "caution": "Some of these results are doubtful; see the notes after them.", "values": {"electron_mass_mₑ": 7.8, "electron_density_of_states_mass_mₑ": 20, "effective_density_of_conduction_states_at_300_K_per_cm3": 2.3e+21, "conduction_bottom_at": "Γ", "distance_to_the_next_conduction_band_eV": 0.0, "hole_mass_mₑ": 2.6, "hole_density_of_states_mass_mₑ": 14, "effective_density_of_valence_states_at_300_K_per_cm3": 1.3e+21, "valence_top_at": "L", "distance_to_the_next_valence_band_eV": 0.0}, "structure": {"cell": {"a": 10.089}, "sites": [["Cs", "8c", 0.25, 0.25, 0.25], ["Cu", "4a", 0, 0, 0], ["Sc", "4b", 0.5, 0.5, 0.5], ["Cl", "24e", 0.252, 0, 0]], "relaxed_in": "r²SCAN+rVV10", "starting_structure": "a calculated one from the Open Quantum Materials Database"}, "ground_state": {"method": "r²SCAN+rVV10", "program": "dft", "energy_above_hull_meV_per_atom": 23, "magnetic_order": "none"}, "notes_on_the_results": {"notes": ["Three bands meet at the conduction bottom, to within 5 meV.", "Two bands meet at the valence top, to within 5 meV.", "The gap of these bands, 2.08 eV, is well under HSE06's with spin–orbit coupling, 3.71, so their edges may be other states than the real ones, or have other shapes."], "on_the_method": {"known_error": "We have no test on bands as narrow as its electrons', whose masses depend strongly on the functional, and whose real carriers often hop as small polarons."}}, "run_times": {"this_property": ["r²SCAN+rVV10 single point with band energies, 2 runs (10 atoms, 4×4×4 k-mesh): 7 s (bands at 1 k-point) and 12 s (bands at 16 k-points) on 4 vCPUs (Intel Xeon).", "r²SCAN+rVV10 single point with band energies, 4 runs (10 atoms, 4×4×4 k-mesh): from 7 s (bands at 96 k-points) to 16 s (bands at 320 k-points) on 16 vCPUs, summing to 43 s.", "BoltzTraP2, band interpolation and Boltzmann transport (10 atoms, 6 bands, 280 irreducible k-points): 5 s on 4 vCPUs (AMD EPYC).", "Together these used 13 vCPU-minutes."]}}